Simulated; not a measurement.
{"material": "amorphous SiO₂/largely crystalline HfO₂ with an oxide layer of 50% C and 50% Ta", "family": "dipole layers between amorphous silica and largely crystalline hafnia", "design": {"dopant": "Ta", "codopant": "C", "share": 50}, "added_cations_1e14_per_cm2": {"C": 3.63, "Ta": 3.63}, "method": "Learned potentials made this structure. NEP89 quenched the two films, and PET-MAD relaxed them, and then, with every mass set to 25 u, melted the middle of the stack at 5000 K, held it at 3200 K for 4.5 ps, cooled it to 1400 K in 9 ps and then to 100 K, and relaxed it. r²SCAN at 500 eV (PAW, Γ point, dipole correction) then relaxed it for up to 12 steps, towards 0.12 eV/Å. Atoms tagged 0 stayed where the potentials put them, and those tagged 2 moved as one body. The undoped stacks' and crystalline oxides' values were calculated beforehand in the DFT code, with the same PAW files. A threshold shift is the vacuum step of a blank, which is the same stack with a layer of HfO₂, less this stack's. In trials with C alone, no chain of bonds joined the silica to the hafnia in 12 of 16 cells. The shift of such a cell is that of two separate faces with the oxide between them, and not of a bonded gate stack. About half of the carbon was free CO₂.", "check_against_measurements": "This method missed its check: for six elements, differences between mean shifts were 0.32 V off, where 0.25 was allowed and predicting no change gives 0.44. That supports a large change's direction, and not its size. The other quantities are unchecked.", "limits": "There is no silicon channel, gate metal or fixed charge, and the layer was put at the interface by hand. The potentials have no explicit long-range electrostatics. PET-MAD's energies favour large dipoles more than r²SCAN's do, so it probably exaggerates differences between layers. The slab's free faces can set its gap. The melt's height is fixed by an assumed volume for each oxide, which the added thickness mostly repeats.", "note": "This is one small glass. Its step scatters from glass to glass by 0.6 to 1.2 V, depending on the layer, so only the mean of many is a prediction. A state's shares are as the DFT code divides it among the atoms, and another division would give other shares.", "zero_of_the_shifts": "The blank only adds HfO₂ to HfO₂, which should shift nothing, yet its vacuum step lies 0.26 ± 0.05 V from that of the stack with no layer, for an unknown cause. So the zero of these shifts is unsure by about that much, and those from the blank were mostly more negative than the measured ones.", "threshold_shift_of_all_cells_V": {"mean": -0.28, "standard_error": 0.088, "cells": 122, "mean_from_the_stack_with_no_layer": -0.017}, "r2SCAN": {"vacuum_step_hafnia_less_silica_eV": 0.051, "slab_gap_eV": 3.268, "highest_filled_state_shares": {"Si": 0.0, "O": 0.93, "Hf": 0.07, "C": 0.0, "Ta": 0.0}, "lowest_empty_state_shares": {"Si": 0.01, "O": 0.35, "Hf": 0.03, "C": 0.01, "Ta": 0.6}, "threshold_shift_V": -1.211, "largest_force_left_eV_per_angstrom": 0.099, "dopants": {"C": {"effective_coordination_number": 2.36, "oxygen_bond_angstrom": 1.216, "share_of_its_oxygens_on_Si": 0.2, "share_of_its_oxygens_on_Hf": 0.0}, "Ta": {"effective_coordination_number": 4.14, "oxygen_bond_angstrom": 1.88, "share_of_its_oxygens_on_Si": 0.13, "share_of_its_oxygens_on_Hf": 0.6}}, "Si_O_Si_bridges": 46, "oxygens_on_one_Si": 4, "O_O_bonds": 0}, "structure_from_the_learned_potentials": {"cell_angstrom": [10.5, 10.5, 31.0], "elements": "Si Si O O Si O Si O Si Si O O O O O O Si O O Si O O Si O O O O O Si O O O O Si O O Si Si O O Si O Si Si O O Si Si O O O O O O Si O O O O O O O Si O O Si O Si Si O O Si O O O O O O Hf O Hf O O O Hf O O O O O O O Hf O O Hf O O O Hf O Hf Hf Hf Hf O Hf O Hf Hf O Hf O O O O O Hf O O Hf Hf O O Hf Hf O O O O O O O O O Hf Hf O O O Hf O Hf Hf O C O O Ta O O O Ta O C O O Ta C O O O O O O Ta O O O C", "tags": "01010000111000011101111001001111111001100001110001010110001110011110111022211112211121111122122211112122122121122121211221212111121112221121111211111111111111111111111111", "positions_angstrom": [[4.026, 0.804, 6.464], [8.045, 3.7, 12.316], [7.85, 9.579, 5.618], [7.864, 4.008, 8.833], [6.425, 9.243, 6.376], [7.815, 1.216, 8.832], [9.622, 6.257, 6.293], [5.628, 2.714, 9.111], [4.425, 7.778, 12.563], [2.785, 2.53, 10.947], [1.214, 5.472, 12.037], [0.784, 2.546, 5.773], [5.471, 4.987, 5.824], [0.204, 5.222, 5.593], [9.85, 6.064, 7.912], [7.849, 6.454, 10.272], [7.239, 2.616, 9.434], [1.744, 9.986, 9.906], [6.724, 6.075, 7.885], [7.136, 5.424, 9.252], [10.411, 4.37, 10.044], [3.625, 3.855, 10.577], [0.436, 4.129, 11.573], [9.876, 7.841, 5.946], [8.093, 5.905, 5.784], [4.461, 9.395, 12.201], [2.8, 4.302, 5.712], [1.184, 4.244, 7.786], [7.386, 6.72, 11.828], [5.512, 1.041, 13.444], [1.584, 6.251, 9.536], [2.263, 2.001, 9.526], [7.496, 2.766, 13.5], [4.715, 4.032, 9.401], [5.73, 5.118, 10.018], [3.598, 0.368, 7.998], [8.024, 10.09, 8.742], [1.837, 6.648, 11.112], [5.872, 7.189, 12.147], [4.524, 2.376, 6.308], [1.084, 0.961, 6.076], [5.212, 10.276, 5.992], [9.383, 9.387, 6.188], [8.509, 9.502, 11.722], [9.654, 3.74, 12.441], [5.343, 3.851, 15.582], [1.238, 4.073, 6.174], [2.177, 0.593, 8.786], [4.113, 4.438, 7.965], [3.186, 0.262, 14.108], [6.049, 7.687, 5.977], [3.338, 7.043, 11.574], [2.629, 0.649, 5.596], [7.943, 9.481, 10.215], [7.104, 1.203, 13.608], [6.734, 9.429, 7.978], [9.28, 9.691, 7.793], [1.032, 0.646, 7.664], [7.544, 2.831, 11.021], [1.48, 2.908, 11.801], [0.924, 7.951, 11.381], [10.432, 10.447, 5.495], [4.257, 4.004, 6.408], [7.792, 0.127, 12.626], [7.552, 5.24, 12.502], [0.992, 9.529, 11.256], [10.018, 10.068, 11.536], [0.467, 5.274, 8.806], [4.238, 0.39, 12.756], [8.324, 7.987, 12.301], [3.72, 1.434, 11.659], [6.55, 6.152, 6.291], [5.496, 9.773, 24.693], [7.962, 8.354, 23.351], [2.946, 9.897, 24.806], [8.936, 6.753, 21.232], [5.085, 0.84, 16.546], [1.337, 9.914, 21.146], [2.418, 3.124, 19.418], [10.469, 9.925, 24.849], [9.798, 1.35, 24.496], [3.532, 7.778, 19.526], [0.21, 8.212, 22.815], [0.212, 4.811, 22.727], [9.564, 4.688, 24.364], [1.221, 8.499, 18.91], [10.277, 6.511, 19.191], [7.773, 10.233, 17.418], [3.408, 5.065, 19.69], [1.664, 1.165, 19.229], [3.057, 6.554, 24.734], [7.986, 4.502, 23.18], [5.319, 1.327, 20.748], [0.561, 3.013, 24.643], [8.43, 6.38, 24.824], [6.717, 9.958, 23.123], [9.093, 8.549, 19.062], [6.536, 3.031, 20.997], [5.366, 5.021, 22.686], [1.896, 6.436, 18.994], [5.525, 1.298, 22.888], [5.16, 8.33, 20.435], [4.201, 8.237, 24.245], [1.89, 3.009, 23.117], [7.947, 10.089, 19.482], [2.713, 8.264, 22.83], [1.602, 9.96, 23.2], [9.426, 2.974, 20.909], [4.252, 1.05, 24.497], [0.123, 1.18, 20.645], [8.434, 4.811, 19.532], [9.623, 8.029, 24.401], [0.37, 6.44, 24.705], [5.391, 8.274, 22.531], [2.791, 4.802, 22.89], [1.409, 2.869, 21.172], [5.778, 1.741, 25.505], [5.122, 4.658, 20.65], [6.572, 10.14, 21.116], [8.648, 2.96, 25.205], [6.927, 6.329, 23.307], [10.169, 4.972, 20.669], [8.036, 0.87, 23.775], [0.225, 1.186, 22.81], [4.32, 4.938, 24.399], [8.061, 6.834, 19.294], [2.286, 6.424, 16.965], [9.956, 9.445, 15.996], [0.993, 4.452, 19.11], [3.477, 3.014, 24.568], [4.012, 2.794, 20.668], [6.174, 6.43, 20.633], [10.158, 1.252, 16.069], [5.549, 6.766, 24.681], [2.731, 1.146, 22.976], [1.684, 6.464, 23.136], [7.939, 2.922, 19.544], [4.207, 10.274, 19.978], [6.009, 4.293, 25.185], [3.714, 8.724, 17.027], [2.667, 9.759, 18.683], [6.62, 8.429, 19.133], [10.464, 8.279, 20.607], [6.838, 2.807, 24.266], [3.66, 5.162, 14.845], [10.062, 0.091, 16.042], [1.87, 10.211, 12.483], [2.297, 0.327, 16.854], [6.915, 1.203, 16.9], [9.494, 5.314, 15.083], [6.466, 1.328, 19.008], [7.706, 6.049, 17.355], [6.402, 4.824, 17.086], [7.457, 0.883, 15.129], [2.129, 9.954, 13.761], [9.129, 1.278, 19.138], [0.766, 3.994, 15.781], [3.418, 1.59, 16.222], [10.382, 4.659, 15.437], [1.305, 6.553, 21.077], [9.315, 10.054, 21.022], [3.485, 2.952, 14.74], [4.066, 7.671, 14.14], [3.331, 2.795, 17.566], [5.151, 6.25, 16.762], [3.702, 7.189, 16.047], [5.898, 4.334, 18.763], [1.612, 9.157, 14.471], [7.515, 3.041, 17.208], [4.149, 4.058, 15.051]]}, "structure_after_r2SCAN": {"cell_angstrom": [10.5, 10.5, 31.0], "elements": "Si Si O O Si O Si O Si Si O O O O O O Si O O Si O O Si O O O O O Si O O O O Si O O Si Si O O Si O Si Si O O Si Si O O O O O O Si O O O O O O O Si O O Si O Si Si O O Si O O O O O O Hf O Hf O O O Hf O O O O O O O Hf O O Hf O O O Hf O Hf Hf Hf Hf O Hf O Hf Hf O Hf O O O O O Hf O O Hf Hf O O Hf Hf O O O O O O O O O Hf Hf O O O Hf O Hf Hf O C O O Ta O O O Ta O C O O Ta C O O O O O O Ta O O O C", "tags": "01010000111000011101111001001111111001100001110001010110001110011110111022211112211121111122122211112122122121122121211221212111121112221121111211111111111111111111111111", "positions_angstrom": [[4.026, 0.804, 6.464], [8.057, 3.642, 12.337], [7.85, 9.579, 5.618], [7.86, 3.989, 8.803], [6.425, 9.243, 6.376], [7.815, 1.216, 8.832], [9.622, 6.257, 6.293], [5.628, 2.714, 9.111], [4.462, 7.644, 12.557], [2.814, 2.48, 10.981], [1.213, 5.438, 12.022], [0.784, 2.546, 5.773], [5.471, 4.987, 5.824], [0.204, 5.222, 5.593], [9.85, 6.064, 7.912], [7.905, 6.374, 10.278], [7.236, 2.612, 9.433], [1.777, 9.955, 9.879], [6.724, 6.075, 7.885], [7.143, 5.402, 9.242], [10.426, 4.346, 10.034], [3.653, 3.806, 10.598], [0.448, 4.088, 11.566], [9.876, 7.841, 5.946], [8.093, 5.905, 5.784], [4.436, 9.275, 12.216], [2.8, 4.302, 5.712], [1.184, 4.244, 7.786], [7.437, 6.663, 11.829], [5.553, 0.914, 13.432], [1.595, 6.233, 9.525], [2.274, 1.982, 9.55], [7.513, 2.674, 13.499], [4.714, 4.024, 9.406], [5.733, 5.116, 10.002], [3.598, 0.368, 7.998], [8.024, 10.09, 8.742], [1.867, 6.6, 11.107], [5.926, 7.143, 12.087], [4.524, 2.376, 6.308], [1.084, 0.961, 6.076], [5.212, 10.276, 5.992], [9.383, 9.387, 6.188], [8.525, 9.446, 11.671], [9.665, 3.671, 12.417], [5.46, 3.34, 15.574], [1.238, 4.073, 6.174], [2.177, 0.593, 8.786], [4.113, 4.438, 7.965], [3.201, 0.079, 14.091], [6.049, 7.687, 5.977], [3.385, 6.934, 11.538], [2.629, 0.649, 5.596], [7.927, 9.413, 10.179], [7.151, 1.097, 13.605], [6.734, 9.429, 7.978], [9.28, 9.691, 7.793], [1.032, 0.646, 7.664], [7.534, 2.834, 11.013], [1.502, 2.875, 11.813], [0.99, 7.922, 11.38], [10.432, 10.447, 5.495], [4.257, 4.004, 6.408], [7.813, 0.094, 12.528], [7.594, 5.195, 12.538], [1.011, 9.492, 11.22], [10.022, 10.01, 11.422], [0.467, 5.274, 8.806], [4.262, 0.282, 12.762], [8.38, 7.938, 12.28], [3.734, 1.355, 11.68], [6.55, 6.152, 6.291], [5.654, 9.194, 24.633], [8.12, 7.775, 23.29], [3.104, 9.318, 24.746], [9.136, 6.181, 21.141], [5.226, 0.312, 16.384], [1.515, 9.339, 21.072], [2.611, 2.566, 19.415], [10.627, 9.346, 24.789], [9.956, 0.771, 24.436], [3.709, 7.208, 19.516], [0.368, 7.63, 22.749], [0.365, 4.243, 22.666], [9.723, 4.109, 24.303], [1.411, 7.923, 18.842], [10.472, 5.937, 19.107], [7.884, 9.657, 17.277], [3.584, 4.499, 19.66], [1.833, 0.618, 19.203], [3.216, 5.975, 24.674], [8.144, 3.923, 23.119], [5.493, 0.764, 20.706], [0.719, 2.434, 24.583], [8.589, 5.801, 24.764], [6.876, 9.379, 23.063], [9.281, 7.976, 18.969], [6.7, 2.467, 20.904], [5.539, 4.412, 22.64], [2.091, 5.874, 18.928], [5.684, 0.719, 22.827], [5.352, 7.761, 20.381], [4.359, 7.658, 24.184], [2.049, 2.43, 23.057], [8.119, 9.5, 19.375], [2.872, 7.684, 22.77], [1.76, 9.381, 23.14], [9.58, 2.381, 20.844], [4.411, 0.471, 24.437], [0.271, 0.611, 20.575], [8.655, 4.232, 19.455], [9.781, 7.45, 24.341], [0.529, 5.861, 24.645], [5.534, 7.743, 22.468], [2.949, 4.223, 22.83], [1.534, 2.341, 21.114], [5.936, 1.162, 25.445], [5.298, 4.095, 20.616], [6.76, 9.586, 21.037], [8.806, 2.381, 25.145], [7.085, 5.75, 23.247], [10.378, 4.382, 20.599], [8.195, 0.291, 23.715], [0.375, 0.607, 22.74], [4.478, 4.358, 24.338], [8.27, 6.249, 19.211], [2.523, 5.844, 16.885], [9.995, 7.854, 15.992], [1.188, 3.876, 19.016], [3.635, 2.435, 24.508], [4.175, 2.233, 20.696], [6.359, 5.874, 20.663], [10.206, -0.349, 15.724], [5.707, 6.187, 24.621], [2.889, 0.566, 22.916], [1.842, 5.885, 23.076], [8.115, 2.365, 19.472], [4.405, 9.722, 19.908], [6.167, 3.714, 25.125], [3.87, 8.19, 17.022], [2.827, 9.226, 18.682], [6.81, 7.827, 19.067], [10.644, 7.7, 20.538], [6.996, 2.228, 24.205], [3.964, 4.778, 14.678], [10.094, -1.498, 15.872], [1.812, 10.2, 12.476], [2.505, -0.182, 16.867], [7.027, 0.672, 16.874], [10.121, 3.778, 15.468], [6.613, 0.769, 18.919], [7.95, 5.476, 17.256], [6.595, 4.305, 17.029], [7.595, 0.655, 15.06], [2.144, 9.789, 13.697], [9.289, 0.706, 19.033], [1.183, 2.245, 16.238], [3.556, 1.127, 16.229], [10.906, 3.026, 15.852], [1.476, 5.965, 21.002], [9.48, 9.484, 20.924], [3.517, 2.608, 14.799], [4.157, 7.398, 14.116], [3.689, 2.219, 17.669], [5.387, 5.784, 16.694], [3.907, 6.69, 15.998], [6.085, 3.89, 18.72], [1.684, 8.896, 14.319], [7.658, 2.512, 17.186], [4.303, 3.635, 15.009]]}, "run_times": ["melt and quench of 2 cells with the learned potential PET-MAD, 64 runs (170 atoms): 2,721 to 7,234 s each on 4 vCPUs (AMD EPYC, Intel Xeon).", "r²SCAN relaxation, 125 runs (170 atoms): 143 to 1,451 s each on 16 vCPUs (AMD EPYC, Intel Xeon).", "HSE06 single point, 4 runs (170 atoms): 526 to 774 s each on 16 vCPUs (AMD EPYC, Intel Xeon)."]}